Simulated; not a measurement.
{"formula": "BeSnAsP", "space_group": "Cc", "property": "Seebeck coefficient against doping and temperature", "of": {"carriers": "holes"}, "method": {"name": "Boltzmann equation at a constant relaxation time, on HSE06's bands with spin–orbit coupling, as our own script fitted them to its levels and r²SCAN's", "program": "The DFT code and BoltzTraP2 26.3.1", "known_error": "In our tests on 16 doped crystals with gaps under 1 eV in r²SCAN, it missed 66 measured coefficients by 20 μV/K in the median, and nine in ten by under 70."}, "notes": ["BoltzTraP2 interpolated the bands from 609 k-points that symmetry leaves distinct, and misses further points near the edges by about 2 meV.", "Each mass is that of one parabolic band with as many holes and the same conductivity or Seebeck coefficient.", "The values without an axis are for grains of all orientations side by side. In so low a symmetry the axes are the conductivity's principal ones, which are found anew at each doping and temperature.", "While one sign of carrier conducts, the coefficient depends on how the relaxation time changes with energy, and not on its length. The second set of values has scattering in proportion to the density of states, which in doped crystals missed measurements by more, nearly always falling short, and sometimes had the wrong sign.", "Doping only moves the Fermi level in the static crystal's bands, which is crude at 10²¹ per cm³. Phonon drag and polarons are left out, and whether the crystal can be so doped or so heated isn't calculated."], "caution": "Some of these results are doubtful; see the notes after them.", "values": {"net_doping_per_cm3": [1e+18, 1e+19, 1e+20, 1e+21], "seebeck_coefficient_microvolt_per_K": {"300 K": [367, 192, 92, 35], "600 K": [510, 320, 166, 68], "900 K": [596, 401, 225, 98]}, "seebeck_coefficient_with_scattering_by_density_of_states_microvolt_per_K": {"300 K": [280, 108, 32, 13], "600 K": [398, 209, 77, 27], "900 K": [478, 284, 123, 43]}, "seebeck_coefficient_by_axis_microvolt_per_K": {"best conducting": {"300 K": [362, 184, 79, 29], "600 K": [492, 301, 148, 58], "900 K": [573, 378, 204, 85]}, "second": {"300 K": [375, 207, 115, 36], "600 K": [544, 354, 190, 70], "900 K": [625, 430, 245, 101]}, "third": {"300 K": [382, 208, 103, 45], "600 K": [537, 345, 186, 84], "900 K": [628, 433, 253, 117]}}, "conductivity_over_relaxation_time_1e18_per_ohm_m_s": {"300 K": [0.094, 0.87, 6.9, 57], "600 K": [0.076, 0.75, 6.7, 57], "900 K": [0.068, 0.68, 6.5, 56]}, "conductivity_over_relaxation_time_by_axis_1e18_per_ohm_m_s": {"best conducting": {"300 K": [0.19, 1.8, 12, 77], "600 K": [0.14, 1.4, 11, 75], "900 K": [0.12, 1.1, 10, 74]}, "second": {"300 K": [0.053, 0.49, 5.2, 56], "600 K": [0.052, 0.52, 5.4, 56], "900 K": [0.054, 0.54, 5.5, 55]}, "third": {"300 K": [0.035, 0.34, 3.3, 39], "600 K": [0.034, 0.34, 3.4, 40], "900 K": [0.035, 0.35, 3.5, 40]}}, "undoped_seebeck_coefficient_microvolt_per_K": {"900 K": 14}, "undoped_seebeck_coefficient_with_scattering_by_density_of_states_microvolt_per_K": {"900 K": 262}, "undoped_seebeck_coefficient_by_axis_microvolt_per_K": {"best conducting": {"900 K": 97}, "second": {"900 K": -235}, "third": {"900 K": 317}}, "undoped_conductivity_over_relaxation_time_1e18_per_ohm_m_s": {"900 K": 0.0018}, "undoped_conductivity_over_relaxation_time_by_axis_1e18_per_ohm_m_s": {"best conducting": {"900 K": 0.0027}, "second": {"900 K": 0.0019}, "third": {"900 K": 0.00085}}, "undoped_carriers_of_each_sign_per_cm3": {"900 K": 1.4e+16}, "fermi_level_below_the_valence_band_top_eV": {"300 K": [-0.04, 0.03, 0.15, 0.44], "600 K": [-0.16, -0.03, 0.12, 0.43], "900 K": [-0.31, -0.12, 0.08, 0.41]}, "conductivity_mass_in_electron_masses": {"300 K": [0.3, 0.32, 0.41, 0.49], "600 K": [0.37, 0.38, 0.42, 0.49], "900 K": [0.41, 0.41, 0.44, 0.5]}, "seebeck_mass_in_electron_masses": {"300 K": [0.37, 0.41, 0.7, 1.2], "600 K": [0.57, 0.6, 0.76, 1.2], "900 K": [0.74, 0.75, 0.85, 1.2]}, "highest_power_factor_over_relaxation_time_1e10_W_per_m_K2_s": {"300 K": 7.0, "600 K": 26, "900 K": 54}, "doping_at_that_power_factor_per_cm3": {"300 K": 1e+21, "600 K": 1e+21, "900 K": 1e+21}, "seebeck_coefficient_at_that_power_factor_microvolt_per_K": {"300 K": 35, "600 K": 68, "900 K": 98}, "with_a_coefficient_of_at_least_100_microvolt_per_K": {"highest_power_factor_over_relaxation_time_1e10_W_per_m_K2_s": {"300 K": 5.4, "600 K": 24, "900 K": 53}, "doping_at_that_power_factor_per_cm3": {"300 K": 8e+19, "600 K": 4e+20, "900 K": 9e+20}, "seebeck_coefficient_at_that_power_factor_microvolt_per_K": {"300 K": 100, "600 K": 100, "900 K": 101}}, "gap_of_these_bands_eV": 1.34}, "structure": {"cell": {"a": 7.8, "b": 7.793, "c": 6.754, "beta": 125}, "sites": [["Be", "4a", 0, 0.1161, 0], ["Sn", "4a", 0.0118, 0.3711, 0.4994], ["As", "4a", 0.354, 0.152, 0.2493], ["P", "4a", 0.406, 0.4002, 0.7498]], "relaxed_in": "r²SCAN", "starting_structure": "a calculated one from the Open Quantum Materials Database"}, "ground_state": {"method": "r²SCAN", "program": "dft", "energy_above_hull_meV_per_atom": 5, "magnetic_order": "none"}, "notes_on_the_results": {"notes": ["The bands are r²SCAN's, corrected by a fit to HSE06's own levels at 78 k-points. Near the edges the fit misses a point that is left out of it by about 7 meV, on average.", "The bands have a gap of 1.34 eV, against a gap of 0.96 eV in r²SCAN with spin–orbit coupling.", "Within 0.3 eV of their top, the valence bands have maxima at Γ (one valley) and at Γ (one valley, 0.13 eV lower).", "The undoped values hang on the gap, and the coefficient above all on the assumption that electrons and holes have the same relaxation time. At 900 K they hold only for a perfect crystal, since a real one's defects can outnumber so few carriers. At 300 and 600 K the gap is too wide for the sums to give them.", "The highest power factor is sought among the dopings of 10¹⁷ to 10²¹ per cm³ that give the coefficient the carriers' own sign, and leave the Fermi level within 0.5 eV of the gap. At 300, 600 and 900 K it is still rising at one of those limits. At 300, 600 and 900 K its coefficient is under 100 μV/K in size, so the carriers' own conduction of heat would leave a poor thermoelectric.", "The remaining notes are on the crystal's structure and ground state.", "At its size, the gap in r²SCAN is typically 20 to 40% too narrow, by our tests, and can be under half the real one."]}, "run_times": {"this_property": ["r²SCAN+SOC single point with band energies, 8 runs (8 atoms, 60 k-points): from 9 s (bands at 10 k-points) to 30 s (bands at 128 k-points) on 16 vCPUs (AMD EPYC), summing to 2.7 min.", "Gaussian-process model of a hybrid's correction to the bands, 4 runs: 2 to 4 s each on 4 vCPUs (AMD EPYC), summing to 13 s.", "HSE06+SOC single point with band energies, 3 runs (8 atoms, 32 k-points, light settings): from 1.9 min to 2.1 min (both of those: bands at 20 k-points) on 16 vCPUs (AMD EPYC), summing to 6.0 min.", "BoltzTraP2, band interpolation and Boltzmann transport (8 atoms, 16 bands, 609 irreducible k-points): 38 s on 4 vCPUs (AMD EPYC).", "BoltzTraP2, band interpolation and search for valleys (8 atoms, 16 bands, 609 irreducible k-points): 37 s on 4 vCPUs (AMD EPYC).", "Together these used 2.4 vCPU-hours."]}}